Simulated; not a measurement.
{"formula": "KNH2SO3", "space_group": "Pbcm", "property": "relaxed structure and formation energy", "method": {"name": "r²SCAN", "program": "dft", "known_error": "On oxides and halides in our tests, it missed measured formation enthalpies by 0.07 eV per atom and volumes by 1% on average. Its competing phases and elements may have used one too. Put on one zero, their energies agreed within 0.13 meV per atom in nine of ten, but about one magnetic run in fifty ended in another state."}, "notes": ["A learned potential took the relaxation's first steps, and DFT finished it. No distortion of lower symmetry was looked for, except any that an order of spins or orbitals brings, so the crystal may be unstable against one.", "The hull is built from a list of measured and predicted phases of these elements, in the same method. Most of those were relaxed by a learned potential and then loosely by DFT, which in a few left the potential's cell as it was.", "The formation energy leaves out zero-point energy, which matters with so much hydrogen, and in our tests those of compounds rich in N–H bonds lay 0.06 to 0.19 eV per atom below their measured enthalpies.", "A label such as O1 counts that element's sites, in the structure's order.", "Our list of phases has no other structure of this formula, so none was compared.", "The gap in r²SCAN is typically 20 to 30% too narrow, by our tests."], "structure": {"cell": {"a": 5.915, "b": 8.299, "c": 8.194}, "sites": [["K", "4c", 0.1528, 0.25, 0], ["N", "4d", 0.2122, 0.6801, 0.25], ["H", "8e", 0.2638, 0.6185, 0.1489], ["S", "4d", 0.328, 0.8622, 0.25], ["O", "4d", 0.4252, 0.3472, 0.25], ["O", "8e", 0.2421, 0.5636, 0.6005]], "relaxed_in": "r²SCAN", "before_relaxation": {"source": "a calculated one from the Materials Project", "space_group": "Pbcm", "cell": {"a": 6.031, "b": 8.485, "c": 8.341}, "sites": [["K", "4c", 0.1649, 0.25, 0], ["N", "4d", 0.2063, 0.6821, 0.25], ["H", "8e", 0.2588, 0.622, 0.1499], ["S", "4d", 0.3221, 0.8615, 0.25], ["O", "4d", 0.4342, 0.3454, 0.25], ["O", "8e", 0.2379, 0.566, 0.6022]]}}, "values": {"formation_energy_eV_per_atom": -1.243, "energy_above_hull_meV_per_atom": 69, "cohesive_energy_eV_per_atom": 3.97, "band_gap_eV": 6.01, "gap_is_direct": false, "least_direct_gap_eV": 6.17, "density_g_per_cm3": 2.23, "volume_Å3_per_atom": 12.57, "magnetic_order": "none", "dimensions_of_bonding": 3, "is_polar": false, "nearest_neighbours_Å": {"N–H": 1.02, "S–O": 1.46, "K–O": 2.73}, "neighbours": {"K": "6 O (2 at 2.73, 2 at 2.78 and 2 at 2.92 Å) and 2 N at 3.03 Å", "N": "2 H at 1.02 Å (109° apart), 1 S at 1.66 Å and 2 K at 3.03 Å", "H": "1 N at 1.02 Å, facing 1 O at 2.10 Å (N–H···O 152°)", "S": "3 O (2 at 1.46 and 1 at 1.47 Å) and 1 N at 1.66 Å", "O1": "1 S at 1.47 Å and 2 K at 2.73 Å", "O2": "1 S at 1.46 Å and 2 K at 2.78 and 2.92 Å"}, "lowest_mixture_of_other_formulas": [{"formula": "(NH4)2SO4", "space_group": "Pna2_1", "share_of_atoms": 0.469, "formation_energy_eV_per_atom": -0.886, "structure_is_from": "the Materials Project"}, {"formula": "K2SO4", "space_group": "Pnma", "share_of_atoms": 0.438, "formation_energy_eV_per_atom": -2.047, "structure_is_from": "the Materials Project"}, {"formula": "N2", "space_group": "Pa-3", "share_of_atoms": 0.062, "formation_energy_eV_per_atom": -0.016, "structure_is_from": "the Materials Project"}, {"formula": "S", "share_of_atoms": 0.031}], "energy_above_that_mixture_meV_per_atom": 69}, "notes_on_the_results": {"notes": ["The formation energy is relative to bcc K, N₂ molecules, H₂ molecules, orthorhombic S₈ and O₂ molecules.", "The relaxed crystal is itself among the listed phases, one from the Materials Project, and the Materials Project or the COD lists a sample in its space group.", "No moments survive from a start with parallel spins.", "The band gap is indirect, from the zone-boundary point k = (0.5, 0, 0) to Γ. The least direct gap lies at Γ. Here k is in the reciprocal axes of the conventional cell."]}, "run_times": {"relaxation_and_ground_state": ["The learned potential PET-MAD, first guess at the structure, which DFT may not use (32 atoms): 20 s on 4 vCPUs (AMD EPYC).", "r²SCAN single point (32 atoms, 24 k-points, spin-polarised): 24 s on 4 vCPUs (AMD EPYC).", "r²SCAN single point (32 atoms, 120 k-points): 13 s on 16 vCPUs (AMD EPYC).", "r²SCAN relaxation (32 atoms, 24 k-points, 6 steps): 12 s on 16 vCPUs (AMD EPYC).", "r²SCAN single point with band energies (32 atoms, 24 k-points, bands at 36 k-points): 11 s on 16 vCPUs (AMD EPYC).", "r²SCAN single point with band energies (32 atoms, 24 k-points, bands at 8 k-points): 16 s on 4 vCPUs (AMD EPYC).", "Together these used 14 vCPU-minutes."]}}